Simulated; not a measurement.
{"formula": "Pd2Au5Al", "space_group": "Pbam", "property": "electric field gradients and quadrupole couplings", "method": {"name": "r²SCAN", "program": "our DFT code", "known_error": "These runs use's own PAW data, which differ from the ground state's."}, "notes": ["The gradients are for atoms at rest. Vzz is the tensor's principal value of largest size. A coupling is the size of eQVzz/h, for the isotope's tabulated quadrupole moment Q (Stone, IAEA, INDC(NDS)-0833, 2021). A site's number counts its element's sites in the structure's order.", "Spin–orbit coupling is left out, which can move the gradients at and beside Au. In our tests it moved some heavy elements' by next to nothing, and Bi's in Bi₂Se₃ by over half."], "caution": "Some of these results are doubtful; see the notes after them.", "structure": {"cell": {"a": 5.701, "b": 11.356, "c": 4.069}, "sites": [["Pd", "4g", 0.2009, 0.3953, 0], ["Au", "2b", 0, 0, 0.5], ["Au", "4g", 0.2073, 0.1348, 0], ["Au", "4h", 0.0287, 0.7394, 0.5], ["Al", "2d", 0, 0.5, 0.5]], "relaxed_in": "r²SCAN", "starting_structure": "a calculated one from the Alexandria database"}, "values": {"sites": {"Pd": {"Vzz_1e21_V_per_m2": -5.26, "asymmetry": 0.7, "isotope": "105Pd", "quadrupole_coupling_size_MHz": 84.0, "highest_NQR_line_MHz": 23.3}, "Au1": {"Vzz_1e21_V_per_m2": -9.75, "asymmetry": 0.84, "Vzz_axis": "along c", "isotope": "197Au", "quadrupole_coupling_size_MHz": 129, "highest_NQR_line_MHz": 71.7}, "Au2": {"Vzz_1e21_V_per_m2": 3.04, "asymmetry": 0.93, "Vzz_axis": "along c", "isotope": "197Au", "quadrupole_coupling_size_MHz": 40.2, "highest_NQR_line_MHz": 22.9}, "Au3": {"Vzz_1e21_V_per_m2": 7.6, "asymmetry": 0.0, "Vzz_axis": "along its bonds to Al and Au", "isotope": "197Au", "quadrupole_coupling_size_MHz": 100, "highest_NQR_line_MHz": 50.2}, "Al": {"Vzz_1e21_V_per_m2": 2.26, "asymmetry": 0.19, "isotope": "27Al", "quadrupole_coupling_size_MHz": 8.01, "highest_NQR_line_MHz": 2.39}}}, "ground_state": {"method": "r²SCAN", "program": "our DFT code", "energy_above_hull_meV_per_atom": 39, "magnetic_order": "none"}, "notes_on_the_results": {"notes": ["At Au2, a coarser mesh of k-points changes the gradient by 12%.", "By Löwdin's projections in our DFT code, Au1's d orbitals hold 9.72 electrons, and dxy + dx²−y² − (dxz + dyz)/2 − dz² is −0.01, with z along the axis of Vzz; Au2's d orbitals hold 9.73 electrons, and dxy + dx²−y² − (dxz + dyz)/2 − dz² is +0.01, with z along the axis of Vzz; Au3's d orbitals hold 9.73 electrons, and dxy + dx²−y² − (dxz + dyz)/2 − dz² is +0.03, with z along the axis of Vzz. These counts move charge from anions to cations, so they compare only between sites with like neighbours, and to about 0.03 electron. A positive imbalance makes Vzz more positive, but uneven p orbitals, which aren't counted, often outweigh it.", "The gradient at Pd is what is left of large parts that cancel. In our repeats of gradients over 0.3 × 10²¹ V/m² that passed our other checks, our DFT code's and VASP's sizes differed by over a quarter at 3 of 36 sites of Pd.", "The gradient at Au1, Au2 and Au3 is less sure than the known error says. Those of linear gold(I) were 11 to 38% too small, and those of square-planar gold(III) up to 1.9 mm/s off, most of all where the measured one is near zero.", "At Pd and Al, a coarser mesh of k-points may change the gradient by up to a quarter, or by 0.04 × 10²¹ V/m² where it is small.", "Where the asymmetry is near 1, Vzz's sign and axis say little."]}, "run_times": {"this_property": ["Our DFT code, r²SCAN single point with electric field gradients (16 atoms, 704 k-points): 1.9 min on 4 vCPUs (Intel Xeon).", "Our DFT code, r²SCAN single point with electric field gradients on a coarser k-mesh as a check (16 atoms, 324 k-points): 56 s on 4 vCPUs (Intel Xeon).", "Our DFT code, r²SCAN single point (16 atoms, 324 k-points): 30 s on 16 vCPUs (Intel Xeon).", "Together these used 19 vCPU-minutes."]}}